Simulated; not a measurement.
{"formula": "Sc2S", "space_group": "P6_3/mmc", "property": "electric field gradients and quadrupole couplings", "method": {"name": "r²SCAN", "program": "dft", "known_error": "In our tests on 74 crystals, none a known magnet or with a U, 83 quadrupole couplings lay typically 10% from the measured ones, but small ones can be far off, and in four salts with nearly degenerate d orbitals Fe's Mössbauer splittings were mostly 1.6 to 3 times too large."}, "notes": ["The gradients are for atoms at rest. Vzz is the tensor's principal value of largest size. A coupling is the size of eQVzz/h, for the isotope's tabulated quadrupole moment Q (Stone, IAEA, INDC(NDS)-0833, 2021).", "The gradients are those of the magnetic state, whose order, uneven filling of the orbitals or slight distortion can give a site a gradient or an asymmetry that the structure's symmetry forbids. Where it makes a site's atoms differ, the largest is given. An NQR line leaves out the hyperfine field of that order, which would split it.", "The remaining notes are on the crystal's structure and ground state.", "r²SCAN can give a metal moments that are too large, or that the real one lacks, and can choose the wrong order."], "caution": "Some of these results are doubtful; see the notes after them.", "values": {"sites": {"Sc": {"Vzz_1e21_V_per_m2": -1.78, "asymmetry": 0.0, "Vzz_axis": "along c", "isotope": "45Sc", "quadrupole_coupling_size_MHz": 9.48, "highest_NQR_line_MHz": 2.03}, "S": {"Vzz_1e21_V_per_m2": 2.22, "asymmetry": 0.0, "isotope": "33S", "quadrupole_coupling_size_MHz": 3.73, "highest_NQR_line_MHz": 1.87}}}, "structure": {"cell": {"a": 3.468, "c": 11.944}, "sites": [["Sc", "4f", "1/3", "2/3", 0.1072], ["S", "2b", 0, 0, 0.25]], "relaxed_in": "r²SCAN", "starting_structure": "a calculated one from the Alexandria database"}, "ground_state": {"method": "r²SCAN", "program": "dft", "energy_above_hull_meV_per_atom": 70, "magnetic_order": "ferromagnetic", "kind_of_order_is_decided_in_this_method": false}, "notes_on_the_results": {"notes": ["At S, a coarser mesh of k-points may change the gradient by up to a quarter, or by 0.04 × 10²¹ V/m² where it is small.", "The remaining notes are on the crystal's structure and ground state.", "Another structure of this formula, one from OQMD in space group P4/nmm, lies 50 meV per atom below the crystal.", "The magnetic order is undecided, since the lowest states are too close to rank with confidence."]}, "run_times": {"this_property": ["r²SCAN single point with electric field gradients, 2 runs (6 atoms, spin-polarised): 20 s (1,944 k-points) and 29 s (4,032 k-points) on 16 vCPUs (Intel Xeon)."]}}